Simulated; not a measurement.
{"material": "amorphous Si₄₆Te₅₄", "nominal_atomic_percent": {"Si": 46.0, "Te": 54.0}, "how_its_cells_were_made": "A learned potential (a NEP) cooled 6 melts of about 100 atoms (starting temperature 1200 K) at 0.7 K/ps, under 0.3 GPa, and another, PET-MAD, annealed them. VASP, in r²SCAN+rVV10 without spin, then relaxed each glass's atoms and volume at 0 K. The melts were cooled under a load, which was chosen to bring six trial glasses near their measured densities. So fast a quench leaves more disorder than a real glass has, and the composition may really crystallise or unmix.", "cell": "Number 2 of 6. One cell's values scatter about the glass's.", "atoms_in_the_cell": {"Si": 46, "Te": 54}, "structure": {"method": "A learned potential's quench, last relaxed in r²SCAN+rVV10 by our DFT code.", "cubic_cell_side_angstrom": 14.832, "positions_angstrom": {"Si": [[6.07, 8.61, 7.19], [0.09, 2.68, 4.93], [11.96, 11.13, 2.32], [1.59, 11.36, 12.13], [4.12, 7.34, 6.57], [7.51, 13.31, 8.04], [12.79, 11.48, 0.12], [12.04, 4.26, 11.49], [9.31, 6.36, 10.29], [14.31, 2.59, 9.02], [5.74, 13.98, 14.81], [12.4, 5.66, 9.64], [1.76, 7.57, 6.78], [4.0, 9.27, 14.34], [11.34, 4.38, 0.14], [6.33, 9.79, 9.25], [0.13, 13.9, 9.27], [2.87, 14.46, 13.38], [3.91, 2.94, 0.11], [13.28, 9.49, 13.78], [3.88, 10.71, 12.47], [1.64, 1.22, 12.14], [12.51, 7.94, 10.2], [14.12, 14.14, 7.02], [0.92, 5.37, 7.02], [1.19, 1.2, 9.8], [0.44, 9.35, 12.48], [10.01, 10.61, 8.8], [9.22, 12.88, 0.43], [3.15, 1.98, 8.64], [12.11, 2.36, 2.51], [13.87, 1.68, 6.82], [5.81, 12.09, 1.34], [6.5, 10.3, 5.58], [11.07, 12.71, 9.02], [9.73, 4.62, 11.8], [5.66, 5.56, 1.01], [14.5, 4.93, 8.92], [6.94, 3.26, 9.79], [3.94, 0.58, 0.44], [6.84, 7.35, 4.14], [5.42, 13.29, 3.4], [6.47, 0.27, 6.84], [2.71, 3.77, 7.07], [1.05, 13.07, 13.64], [0.03, 8.21, 10.43]], "Te": [[3.2, 14.38, 2.64], [11.25, 1.83, 0.19], [2.1, 12.42, 9.88], [7.59, 5.47, 2.68], [11.63, 4.84, 2.61], [11.45, 2.37, 6.56], [3.99, 14.78, 7.33], [13.04, 12.79, 10.6], [7.95, 7.09, 6.44], [14.39, 0.23, 13.2], [4.68, 2.42, 10.61], [3.69, 10.72, 1.52], [11.29, 8.69, 2.28], [3.43, 4.74, 1.87], [4.44, 8.93, 10.68], [10.98, 0.94, 4.25], [7.67, 10.94, 14.81], [13.34, 4.96, 13.51], [2.05, 3.43, 13.31], [4.9, 4.98, 7.0], [9.32, 5.58, 14.11], [5.48, 12.11, 8.9], [0.76, 9.33, 8.27], [10.08, 12.74, 2.78], [4.49, 11.78, 5.18], [14.45, 5.16, 4.88], [2.57, 2.42, 4.95], [1.94, 7.84, 13.93], [7.68, 9.66, 3.44], [10.4, 5.17, 8.24], [13.76, 10.94, 4.2], [5.96, 7.66, 14.33], [6.24, 3.66, 14.28], [12.29, 1.97, 10.45], [14.57, 1.84, 2.56], [7.08, 0.13, 4.33], [4.98, 13.18, 12.43], [0.45, 13.19, 4.96], [0.23, 12.22, 1.0], [11.88, 13.05, 6.7], [7.57, 2.47, 7.4], [8.52, 2.42, 11.58], [4.31, 7.72, 4.06], [8.44, 9.93, 10.64], [11.36, 8.68, 12.33], [1.12, 8.51, 4.6], [11.15, 12.95, 13.64], [6.84, 5.78, 10.07], [7.97, 0.25, 0.22], [11.72, 9.0, 8.0], [9.17, 14.27, 9.67], [1.14, 5.94, 10.74], [8.7, 11.49, 6.62], [13.72, 8.09, 1.05]]}}, "density": {"method": "The volume that VASP's r²SCAN+rVV10 gave after the learned potential's quench.", "known_error": "It was about 4% under the measured density in 32 chalcogenide glasses and films.", "g_per_cm3": 4.16}, "thermal_conductivity": {"method": "Calculated by the harmonic theory of Allen and Feldman, in r²SCAN+rVV10 without spin, by our plane-wave PAW DFT code. That relaxed the cell's atoms again at its volume, to 0.003 eV/Å, and found its force constants by perturbation theory, at 300 eV and Γ. They were interpolated to 4×4×4 wavevectors. The long-ranged forces of the Born charges are left out in this cell, where the filled and empty levels at that k-point, which may be a defect's, lie within 0.5 eV, and the levels there are smeared by 0.05 eV. A mode's diffusivity sums its couplings to the others by the heat flux, and we gave that sum's delta function a Gaussian's standard deviation of 0.42 meV, which is four spacings of the lower half of the modes. The modes have Bose–Einstein statistics, and the structure is frozen at every temperature. Anharmonicity, the long free paths of sound waves, any electrons' heat and a film's interfaces are left out.", "known_error": "It usually reads low, and it failed its check on changes. For about 35 chalcogenide glasses and films at room temperature, it gave a median of about 0.75 of the measured value, and 0.6 to 1.15 for eight in ten. Most bulk selenides read about 0.7, as did Ge₂Sb₂Te₅, the best-measured film, while one laboratory's films and two Te-rich glasses mostly read high. It followed the changes among bulk Ge–Ga–Se glasses, but among like tellurides it did worse than assuming none. Other temperatures are unchecked, and many such glasses soften or crystallise below 600 K.", "at_300_k_w_per_m_k": 0.146, "along_x_y_and_z_at_300_k_w_per_m_k": [0.15, 0.152, 0.136], "by_temperature_w_per_m_k": {"100 K": 0.125, "150 K": 0.135, "200 K": 0.141, "250 K": 0.144, "300 K": 0.146, "400 K": 0.148, "500 K": 0.149, "600 K": 0.15}}, "run_times": ["r²SCAN+rVV10 relaxation, perturbation theory and Allen–Feldman sums in our DFT code (100 atoms): 708 s on 16 vCPUs (AMD EPYC)."]}